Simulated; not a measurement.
{"formula": "CrF3", "space_group": "R-3c", "property": "shifts of the vibrations at Γ with pressure", "method": {"name": "harmonic modes at Γ, from force constants by displacements in r²SCAN+U, in cells with 2% less and more volume, with the shape and atoms relaxed, in the same magnetic order", "program": "The DFT code, with our own scripts for the modes and their slopes", "known_error": "We haven't tested a magnet's slopes against measurement, but in 14 insulators without moments, half of 62 measured slopes, all under 10 cm⁻¹ per GPa, were met within 0.4."}, "notes": ["A Grüneisen parameter is −d ln ν/d ln V, and a slope is that times the frequency over the bulk modulus, both at zero pressure and 0 K.", "In our tests, two codes' Grüneisen parameters differed by up to 0.15 for lines above 170 cm⁻¹, and mostly by up to 0.4 for those from 90 to 150, and none under 90 was compared. For a line near 90 cm⁻¹ that pressure softens fast, they were −5.9 and −4.4.", "Polar modes are taken at their transverse frequencies.", "The remaining notes are on the crystal's structure and ground state.", "In our tests on five chlorides and bromides, the gap in r²SCAN with a U was up to 1.5 eV too narrow. We have tested no fluoride, whose gap may be several eV too narrow.", "r²SCAN+U can choose the wrong magnetic order, or give one to a crystal that really has none."], "caution": "The crystal's structure or ground state is in some doubt; see the notes after the results.", "structure": {"cell": {"a": 4.916, "c": 13.296}, "sites": [["Cr", "6b", 0, 0, 0], ["F", "18e", 0.3685, 0, 0.25]], "relaxed_in": "r²SCAN+U (U = 1 eV on Cr)", "starting_structure": "a measured one from the Crystallography Open Database"}, "values": {"highest_mode_slope_cm-1_per_GPa": 0.1, "highest_mode_gruneisen_parameter": 0.0, "least_gruneisen_parameter_of_modes_from_50_cm-1": -0.01, "modes": [{"frequency_cm-1": 156, "symmetry": "Eg", "allowed_in": "Raman", "gruneisen_parameter": 3.0, "slope_cm-1_per_GPa": 11.9, "kinetic_energy_and_motion": "F 100%"}, {"frequency_cm-1": 214, "symmetry": "Eu", "allowed_in": "infrared", "gruneisen_parameter": 0.19, "slope_cm-1_per_GPa": 1.0, "kinetic_energy_and_motion": "F 97%"}, {"frequency_cm-1": 253, "symmetry": "A1g", "allowed_in": "Raman", "gruneisen_parameter": 2.64, "slope_cm-1_per_GPa": 17.1, "kinetic_energy_and_motion": "F 100%"}, {"frequency_cm-1": 260, "symmetry": "A1u", "allowed_in": "neither Raman nor infrared", "gruneisen_parameter": 0.92, "slope_cm-1_per_GPa": 6.1, "kinetic_energy_and_motion": "F 82%, Cr 18%"}, {"frequency_cm-1": 275, "symmetry": "A2u", "allowed_in": "infrared", "gruneisen_parameter": 0.08, "slope_cm-1_per_GPa": 0.6, "kinetic_energy_and_motion": "F 73%, Cr 27%"}, {"frequency_cm-1": 283, "symmetry": "Eu", "allowed_in": "infrared", "gruneisen_parameter": -0.01, "slope_cm-1_per_GPa": -0.1, "kinetic_energy_and_motion": "Cr 52%, F 48%"}, {"frequency_cm-1": 290, "symmetry": "A2g", "allowed_in": "neither Raman nor infrared", "gruneisen_parameter": 0.77, "slope_cm-1_per_GPa": 5.7, "kinetic_energy_and_motion": "F 100%"}, {"frequency_cm-1": 326, "symmetry": "Eg", "allowed_in": "Raman", "gruneisen_parameter": 0.87, "slope_cm-1_per_GPa": 7.2, "kinetic_energy_and_motion": "F 100%"}, {"frequency_cm-1": 445, "symmetry": "Eu", "allowed_in": "infrared", "gruneisen_parameter": 0.55, "slope_cm-1_per_GPa": 6.3, "kinetic_energy_and_motion": "Cr 73%, F 27%; stretches Cr–F"}, {"frequency_cm-1": 450, "symmetry": "A1u", "allowed_in": "neither Raman nor infrared", "gruneisen_parameter": 0.78, "slope_cm-1_per_GPa": 9.0, "kinetic_energy_and_motion": "Cr 82%, F 18%; stretches Cr–F"}, {"frequency_cm-1": 528, "symmetry": "A2u", "allowed_in": "infrared", "gruneisen_parameter": 0.41, "slope_cm-1_per_GPa": 5.5, "kinetic_energy_and_motion": "F 75%, Cr 25%; stretches Cr–F"}, {"frequency_cm-1": 532, "symmetry": "Eg", "allowed_in": "Raman", "gruneisen_parameter": 0.25, "slope_cm-1_per_GPa": 3.4, "kinetic_energy_and_motion": "F 100%; stretches Cr–F"}, {"frequency_cm-1": 533, "symmetry": "Eu", "allowed_in": "infrared", "gruneisen_parameter": 0.41, "slope_cm-1_per_GPa": 5.5, "kinetic_energy_and_motion": "F 76%, Cr 24%; stretches Cr–F"}, {"frequency_cm-1": 650, "symmetry": "A2g", "allowed_in": "neither Raman nor infrared", "gruneisen_parameter": 0.0, "slope_cm-1_per_GPa": 0.1, "kinetic_energy_and_motion": "F 100%; stretches Cr–F"}], "bulk_modulus_GPa": 39, "percent_change_of_axes_for_1_percent_of_volume": {"a": 0.51, "c": -0.03}}, "measured": ["Measured: bulk modulus 29.2 GPa.", "Measured: bulk modulus 29.2 GPa (high-pressure neutron powder diffraction)."], "ground_state": {"method": "r²SCAN+U", "program": "dft", "energy_above_hull_meV_per_atom": 0, "magnetic_order": "antiferromagnetic"}, "notes_on_the_results": {"notes": ["A separate calculation of its harmonic spectrum, by frozen waves, found no imaginary mode at its own wavevectors.", "The remaining notes are on the crystal's structure and ground state.", "In rougher runs, whose k-points may differ, another magnetic order lies only 2.6 meV per Cr above the one that is given, and has a gap in r²SCAN+U that is about 0.5 eV narrower."]}, "run_times": {"this_property": ["r²SCAN+U relaxation in a fixed cell, 5 runs (8 atoms, 432 k-points, spin-polarised): from 10 s to 13 s (both of those: 3 steps) on 16 vCPUs (AMD EPYC), summing to 54 s.", "r²SCAN+U finite-difference Γ-point phonons with their ground state, 3 runs (8 atoms, 100 k-points, spin-polarised): 31 to 40 s each on 16 vCPUs (AMD EPYC), summing to 1.8 min.", "Together these used 43 vCPU-minutes."]}}